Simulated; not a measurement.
{"formula": "GaAl2P3", "space_group": "Cc", "property": "dielectric response", "method": {"name": "r²SCAN perturbation theory, at 0 K", "program": "dft", "known_error": "In our tests against measurements, in r²SCAN, electronic permittivities of main-group and closed-shell compounds were typically 4% too high (65 crystals), and static ones under 20 were 4% off (85, mostly measured at room temperature)."}, "notes": ["The indices and the reflectance, at normal incidence, hold well below the gap and above the vibrations, and the polarisability is by Clausius and Mossotti's relation. A single permittivity is a mean over directions, and the single index and the reflectance follow from the mean electronic permittivity. The principal indices are listed lowest first, and the birefringence is their spread.", "Tensors have x along a and y in the plane of a and b, and a Born tensor is that of the atom at its site's listed position, with a row for each direction of the field. An element's sites are numbered in the structure's order.", "The listed frequencies are harmonic, at Γ and transverse, with each degenerate set given once. Stability away from Γ wasn't calculated.", "The static permittivity is for a cell that keeps its shape, so it leaves out any part from a piezoelectric strain.", "The remaining notes are on the crystal's structure and ground state.", "The gap in r²SCAN is typically 20 to 30% too narrow, by our tests."], "structure": {"cell": {"a": 6.702, "b": 11.606, "c": 6.701, "beta": 109.48}, "sites": [["Ga", "4a", 0, 0.0831, 0], ["Al", "4a", 0.0002, 0.2498, 0.5001], ["Al", "4a", 0.4997, 0.0833, 0.5], ["P", "4a", 0.3749, 0.4168, 0.1252], ["P", "4a", 0.3752, 0.2502, 0.6251], ["P", "4a", 0.3749, 0.0834, 0.125]], "relaxed_in": "r²SCAN", "starting_structure": "a calculated one from the Alexandria database"}, "values": {"static_permittivity": 10.1, "electronic_permittivity": 7.97, "ionic_permittivity": 2.15, "refractive_index": 2.82, "principal_refractive_indices": [2.821, 2.823, 2.824], "birefringence": 0.002, "reflectance_below_the_gap": 0.227, "electronic_polarisability_Å3_per_formula_unit": 20.5, "static_permittivity_tensor": [[10.1, 0, 0], [0, 10.1, 0], [0, 0, 10.1]], "electronic_permittivity_tensor": [[7.97, 0, 0], [0, 7.96, 0], [0, 0, 7.97]], "born_charges_e": [{"site": "Ga", "mean": 2.22, "tensor": [[2.23, 0.01, -0.01], [0.01, 2.2, 0.08], [-0.02, -0.08, 2.22]]}, {"site": "Al1", "mean": 2.22, "tensor": [[2.24, -0.1, -0.04], [0.14, 2.22, 0.1], [-0.04, -0.11, 2.21]]}, {"site": "Al2", "mean": 2.23, "tensor": [[2.21, 0.11, 0.06], [-0.13, 2.26, -0.01], [0.07, 0.02, 2.21]]}, {"site": "P1", "mean": -2.18, "tensor": [[-2.22, 0.04, -0.04], [0.05, -2.16, -0.02], [0, -0.06, -2.16]]}, {"site": "P2", "mean": -2.24, "tensor": [[-2.26, 0.03, 0.02], [0.05, -2.23, 0.01], [0.02, -0.05, -2.23]]}, {"site": "P3", "mean": -2.25, "tensor": [[-2.2, -0.02, 0], [0.01, -2.29, 0.02], [-0.03, 0, -2.26]]}], "infrared_active_frequencies_cm-1": [96, 98, 125, 134, 143, 156, 173, 180, 195, 197, 277, 278, 295, 295, 316, 334, 338, 342, 343, 357, 364, 398, 404, 408, 411, 418, 422, 427, 437, 437, 438, 443, 444], "permittivity_that_each_adds": [0.0, 0.0, 0.0, 0.02, 0.02, 0.0, 0.03, 0.0, 0.01, 0.0, 0.04, 0.01, 0.01, 0.0, 0.01, 0.02, 0.06, 0.0, 0.03, 0.14, 0.01, 0.0, 0.11, 0.15, 0.02, 0.01, 0.08, 0.12, 0.04, 0.51, 0.0, 0.32, 0.38], "other_optical_frequencies_cm-1": [], "highest_polar_longitudinal_frequency_cm-1": 484}, "ground_state": {"method": "r²SCAN", "program": "dft", "energy_above_hull_meV_per_atom": 3, "magnetic_order": "none"}, "notes_on_the_results": {"notes": ["Of the 2.15 that the ions add to the mean permittivity, 0.51 comes from the vibration at 437 cm⁻¹ (kinetic energy 53% Al and 47% P), 0.38 from that at 444 cm⁻¹ (52% P and 48% Al) and 0.32 from that at 443 cm⁻¹ (52% P and 48% Al). The lowest vibration that adds 0.1 or more is at 357 cm⁻¹ (77% P and 19% Ga), and adds 0.14. The polar vibrations' mean frequency, weighted by what each adds and taken over inverse squares, is 410 cm⁻¹. That leaves out those under 277 cm⁻¹, which together add only 0.08.", "The lowest optical vibration's kinetic energy is 52% Ga, 33% P and 15% Al, and the highest one's 52% P and 48% Al."]}, "run_times": {"this_property": ["r²SCAN DFPT Γ-point phonons, permittivity and Born charges with their ground state (12 atoms, 4×4×4 k-mesh, 6×6×6 k-mesh for the field's response in a reduced basis): 8.3 min on 16 vCPUs (AMD EPYC)."]}}